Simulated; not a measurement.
{"formula": "Zn2GaPN4", "space_group": "I-4", "property": "piezoelectric response", "method": {"name": "r²SCAN, from the Berry phases and stresses of strained cells, the Born charges and the vibrations at Γ, at 0 K", "program": "dft", "known_error": "In our tests of r²SCAN on three crystals like wurtzite, d₃₃ was 2 to 20% from the measured one, and a soft crystal's coefficients, or those whose electrons' and atoms' parts largely cancel, can be much further off."}, "notes": ["The coefficients are the independent ones of one domain, in Voigt's notation, with x along a and y in the plane of a and b. e is for a held strain, and d for a free crystal.", "The remaining notes are on the crystal's structure and ground state.", "The gap in r²SCAN is typically 20 to 30% too narrow, by our tests."], "caution": "The crystal's structure or ground state is in some doubt; see the notes after the results.", "values": {"largest_longitudinal_e_C_per_m2": 0.55, "largest_longitudinal_d_pC_per_N": 1.9, "largest_shear_d_pC_per_N": 3.4, "size_of_hydrostatic_d_pC_per_N": 0.0, "largest_longitudinal_g_mV_m_per_N": 20.7, "largest_thickness_coupling_k2_percent": 0.9, "largest_shear_thickness_coupling_k2_percent": 2.0, "largest_clamped_film_e31f_C_per_m2": 0.53, "largest_harvesting_figure_GPa": 3.2, "e_C_per_m2": {"e14": 0.53, "e15": -0.05, "e31": -0.08, "e36": 0.38}, "d_pC_per_N": {"d14": 3.4, "d15": -0.3, "d31": -0.5, "d36": 2.8}, "elastic_constants_GPa": {"C11": 298, "C12": 141, "C13": 160, "C33": 285, "C44": 155, "C66": 138, "C16": 0.4}}, "structure": {"cell": {"a": 4.471, "c": 8.479}, "sites": [["Zn", "2a", 0, 0, 0], ["Zn", "2c", 0, 0.5, 0.25], ["Ga", "2b", 0, 0, 0.5], ["P", "2d", 0, 0.5, 0.75], ["N", "8g", 0.2047, 0.2784, 0.6363]], "relaxed_in": "r²SCAN", "starting_structure": "a calculated one from the Alexandria database"}, "ground_state": {"method": "r²SCAN", "program": "dft", "energy_above_hull_meV_per_atom": 12, "magnetic_order": "none"}, "notes_on_the_results": {"notes": ["The longitudinal e is largest in size along (x, y, z) = (0.54, 0.61, 0.58), at +0.55 C/m². Of that, −0.99 comes from the electrons with the atoms held, and +1.54 from the atoms' shifts.", "A plate's most nearly longitudinal thickness vibration has a coupling k² of up to 0.9%, with the plate's normal along (x, y, z) = (0.54, 0.63, 0.56). Along it, the static permittivity with the cell held is 10.0, and the stiffness against stretching is 399 GPa. A shear thickness vibration's k² is up to 2.0%, with the normal along (x, y, z) = (0.68, 0.74, 0.00).", "In a film that its substrate holds in the plane, the transverse coefficient e₃₁,f, which is the charge on its faces for a stretch in the plane, is up to 0.53 C/m² in size, with the film's normal along (x, y, z) = (1.00, 0.00, 0.07). The harvesting figure e₃₁,f²/ε is up to 3.2 GPa, with the normal along (x, y, z) = (1.00, 0.00, 0.06), where the film's relative permittivity is 10.0.", "In size, the largest longitudinal d is 1.9 pC/N, along (x, y, z) = (0.52, 0.63, 0.58). The largest voltage coefficient g of a plate with electrodes on its faces, which is d over the free crystal's permittivity, both along its normal, is 20.7 mV m/N, along (x, y, z) = (0.52, 0.62, 0.58). The largest shear coefficient of any cut is 3.4 pC/N in size, with the field along (x, y, z) = (0.68, 0.74, 0.00), and the shear in a plane that contains the field. The crystal isn't polar, so an equal pressure on all sides gives no polarisation.", "The remaining notes are on the crystal's structure and ground state.", "The crystal lies 12 meV per atom above another structure of this formula, one from our own calculations in space group Pc."]}, "run_times": {"this_property": ["r²SCAN DFPT Γ-point phonons, permittivity and Born charges with their ground state (8 atoms, 5×5×5 k-mesh, 6×6×6 k-mesh for the field's response in a reduced basis): 2.2 min on 16 vCPUs (AMD EPYC).", "r²SCAN single point with Berry-phase polarisation, 5 runs (8 atoms, 6×6×6 k-mesh): 15 to 41 s each on 4 vCPUs (AMD EPYC), summing to 2.1 min.", "Together these used 44 vCPU-minutes."]}}